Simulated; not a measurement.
{"material": "Zr₂Ag on Ge(001)", "family": "metallic compounds on silicon and germanium", "design": {"semiconductor": "Ge", "face": "(001)", "contact": "Zr2Ag"}, "name": "Zr₂Ag on Ge(001)", "semiconductor": "Ge", "semiconductor_face": "(001)", "contact": "Zr2Ag", "contact_structure": "relaxed from COD 1509570", "contact_space_group": "I4/mmm", "spin": "none, so any magnetic order is left out", "terminating_element": null, "segregated_element": null, "method": "Periodic cells of alternating semiconductor and contact, each with two interfaces and its own orientation of the contact, which takes the strain. The learned potential PET-MAD chose each cell's endings and arrangement. Our DFT code then relaxed all but the semiconductor's middle in r²SCAN (PAW, 480 eV). A barrier joins r²SCAN's Fermi level to the bulk's HSE06 band edges through the electrostatic potential in that middle, with spin–orbit coupling in the valence edge. It and the interface energy are means of the cell's two interfaces. The interface energy is against the bulk semiconductor and the strained contact, whose strain energy is the learned potential's, at the chemical potentials given, which are in the middle of any range that is left free, and against the pure element for any added atoms. That with no reservoir has each cell at the potentials that favour it least, of those that the two crystals allow. A relaxation has settled once its forces are under 0.12 eV/Å and the next step promises under 0.03 eV, or once they are under 0.35 eV/Å and two steps have gained under 0.03 eV.", "check_against_measurements": {"summary": "This method failed its comparison with measurements on such contacts. Against published barriers of 12 compound contacts on Si and Ge, half of them sputtered nitrides and most with one reading, it was 0.30 eV off (root mean square). The difference between two contacts was 0.36 eV off, which is worse than the 0.26 eV of predicting none, and had the right sign in only 7 of 18 pairs that differ by 0.2 eV or more. Three of the nitrides, including the worst miss, had an amorphous layer at the interface, which the calculation lacks, but it fails without them too. SiGe and interface energies are unchecked. So these values are this method's, and aren't known to be a real contact's.", "properties": {}}, "known_limit": "In the comparison with measurements, six of the seven contacts on Ge whose electron barriers were calculated under 0.35 eV measure 0.49 to 0.60 eV. So a low calculated electron barrier on Ge, or a high one for holes, is probably not a real contact's.", "notes": ["every interface is clean and at 0 K; the search lets the outer 3 to 4 Å of each crystal mix, which for a reactive metal can take up most or all of the contact, as that may be only 11 Å thick", "the search is short and can miss the lowest arrangement, and the barriers have no image lowering or band bending", "the k-mesh is shifted to leave out the zone's centre, so states at a band's very edge aren't sampled; a negative barrier means that the Fermi level lies in the band, and its size is rough", "VASP supplied the band edges' small steps from the k-mesh to the true extrema, and the spin–orbit shift"], "caution": "Some of these results are doubtful; see the notes after them.", "electron_barrier_eV": 0.47, "hole_barrier_eV": 0.18, "hse06_band_gap_eV": 0.65, "interface_energy_J_per_m2": -0.93, "interface_energy_with_no_reservoir_J_per_m2": -0.79, "values_are": "means over the cells", "cells_without_a_result": 0, "barrier_standard_error_eV": 0.14, "barrier_standard_error_is": "from the 0.14 eV by which such a contact's cells usually scatter", "chemical_potentials_against_the_elements_eV": {"Ge": 0.0, "Zr": -0.08, "Ag": -0.16}, "cells": [{"contact_face": "(001)", "contact_strains_percent": [-2.6, -2.6], "area_angstrom2": 80.5, "formula": "Ag16Ge84Zr49", "electron_barrier_eV": 0.47, "hole_barrier_eV": 0.18, "interface_energy_J_per_m2": -0.93, "depth_of_the_deepest_atom_whose_bonding_differs_from_the_bulks_angstrom": 4.1, "k_mesh": [4, 4, 1], "largest_force_eV_per_angstrom": 0.082, "relaxation_settled": true, "thickest_mixed_layer_angstrom": 3.7, "contact_atoms": 65, "contact_atoms_over_3.6_angstrom_from_the_semiconductors": 29, "structure_from_the_learned_potential": {"lattice_angstrom": [[4.013, 8.027, 0.0], [-8.027, 4.013, 0.0], [5.163, 0.985, 40.377]], "species": ["Zr", "Zr", "Zr", "Zr", "Zr", "Zr", "Zr", "Zr", "Ge", "Ge", "Ge", "Zr", "Zr", "Zr", "Zr", "Zr", "Ge", "Zr", "Zr", "Ge", "Ge", "Zr", "Ge", "Ge", "Ge", "Ge", "Ge", "Ge", "Ge", "Ge", "Ge", "Ge", "Ge", "Ge", "Ge", "Ge", "Ge", "Ge", "Ge", "Ge", "Ge", "Ge", "Ge", "Ge", "Ge", "Ge", "Ge", "Ge", "Ge", "Ge", "Ge", "Ge", "Ge", "Ge", "Ge", "Ge", "Ge", "Ge", "Ge", "Ge", "Ge", "Ge", "Ge", "Ge", "Ge", "Ge", "Ge", "Ge", "Ge", "Ge", "Ge", "Ge", "Ge", "Ge", "Ge", "Ge", "Ge", "Ge", "Ge", "Ge", "Ge", "Ge", "Ge", "Ge", "Ge", "Ge", "Ge", "Ge", "Ge", "Ge", "Ge", "Ge", "Zr", "Ge", "Ge", "Ge", "Ge", "Zr", "Zr", "Ge", "Zr", "Ge", "Ge", "Zr", "Zr", "Zr", "Zr", "Zr", "Ge", "Zr", "Zr", "Zr", "Zr", "Zr", "Zr", "Zr", "Zr", "Ag", "Ag", "Ag", "Ag", "Ag", "Ag", "Ag", "Ag", "Zr", "Zr", "Zr", "Zr", "Zr", "Zr", "Zr", "Zr", "Zr", "Zr", "Zr", "Zr", "Zr", "Zr", "Zr", "Zr", "Ag", "Ag", "Ag", "Ag", "Ag", "Ag", "Ag", "Ag"], "cartesian_positions_angstrom": [[0.762, 6.442, -15.422], [-6.22, 7.38, -15.111], [-5.393, 4.488, -15.048], [-4.257, 11.465, -15.052], [-2.417, 5.437, -14.94], [-0.355, 9.526, -14.938], [-1.441, 2.46, -14.894], [-3.349, 8.502, -14.697], [-0.094, 4.548, -13.681], [1.7, 8.17, -13.523], [-3.593, 3.554, -13.084], [-1.082, 7.294, -12.896], [-2.167, 10.719, -12.715], [0.427, 1.679, -12.69], [-4.439, 6.209, -12.592], [2.188, 5.597, -12.612], [-3.426, 8.581, -11.766], [-1.491, 4.307, -11.489], [0.91, 9.332, -11.316], [0.072, 6.554, -10.624], [-2.697, 6.511, -10.348], [-4.305, 4.115, -10.177], [-6.192, 6.217, -10.166], [-0.705, 1.94, -10.114], [-1.71, 9.772, -10.114], [2.354, 5.997, -9.878], [-1.789, 3.875, -8.78], [2.044, 8.117, -8.672], [-6.253, 4.016, -8.528], [2.014, 4.021, -8.478], [-2.076, 8.012, -8.47], [-3.974, 3.972, -7.25], [0.028, 8.02, -7.169], [-0.001, 4.061, -7.094], [3.9, 8.066, -7.03], [-4.049, 8.01, -7.04], [-0.002, 10.03, -5.732], [-3.994, 5.96, -5.708], [-4.026, 10.034, -5.658], [-0.001, 2.061, -5.66], [0.001, 6.056, -5.68], [2.007, 6.02, -4.257], [-2.007, 2.007, -4.257], [-2.007, 6.02, -4.257], [-2.007, 10.033, -4.257], [-6.02, 6.02, -4.257], [2.007, 8.027, -2.838], [-2.007, 4.013, -2.838], [-2.007, 8.027, -2.838], [-6.02, 4.013, -2.838], [-6.02, 8.027, -2.838], [-4.013, 8.027, -1.419], [0.0, 0.0, -1.419], [0.0, 4.013, -1.419], [0.0, 8.027, -1.419], [-4.013, 4.013, -1.419], [-4.013, 10.033, 0.0], [0.0, 2.007, 0.0], [0.0, 6.02, 0.0], [0.0, 10.033, 0.0], [-4.013, 6.02, 0.0], [-2.007, 6.02, 1.419], [-2.007, 10.033, 1.419], [-6.02, 6.02, 1.419], [2.007, 6.02, 1.419], [-2.007, 2.007, 1.419], [-2.007, 8.027, 2.838], [-6.02, 4.013, 2.838], [-6.02, 8.027, 2.838], [2.007, 8.027, 2.838], [-2.007, 4.013, 2.838], [0.0, 4.013, 4.257], [0.0, 8.027, 4.257], [-4.013, 4.013, 4.257], [-4.013, 8.027, 4.257], [0.0, 0.0, 4.257], [-0.042, 6.032, 5.64], [-0.014, 10.088, 5.732], [-4.022, 6.012, 5.751], [-3.929, 10.016, 5.733], [-0.018, 1.971, 5.607], [1.984, 6.052, 6.977], [-1.955, 2.005, 7.073], [-6.129, 5.929, 7.105], [-1.958, 6.097, 7.224], [-1.949, 10.085, 7.327], [1.464, 4.059, 8.298], [-1.117, 3.918, 8.406], [1.678, 8.015, 8.442], [-1.096, 8.142, 8.631], [-6.444, 4.073, 8.84], [-4.362, 7.509, 9.498], [-2.227, 5.996, 10.07], [3.527, 7.789, 10.532], [-4.713, 4.89, 10.494], [2.109, 5.194, 10.62], [-1.707, 3.358, 10.747], [-2.78, 9.329, 10.812], [0.516, 7.74, 10.897], [0.759, 2.41, 11.187], [-4.777, 7.227, 12.478], [-0.54, 9.78, 12.548], [-1.839, 7.135, 12.562], [-6.399, 4.004, 12.675], [0.008, 4.896, 12.588], [-1.62, 1.524, 12.72], [-3.208, 4.426, 12.847], [2.876, 6.457, 12.946], [0.823, 2.446, 13.771], [-2.864, 9.242, 14.412], [0.479, 7.585, 14.457], [1.922, 4.568, 15.128], [-4.158, 2.532, 15.141], [-0.216, 0.281, 15.192], [-2.241, 6.351, 15.176], [-5.118, 5.429, 15.199], [-1.243, 3.483, 15.215], [-2.27, 1.302, 17.038], [2.83, 6.428, 17.093], [-6.231, 3.297, 17.05], [-1.182, 8.459, 16.972], [-0.094, 5.59, 17.029], [0.847, 2.455, 17.087], [-4.128, 7.571, 17.09], [-3.205, 4.428, 17.256], [-0.163, 0.417, 19.122], [-3.17, 9.466, 19.144], [-4.203, 2.393, 19.166], [0.824, 7.441, 19.146], [1.814, 4.452, 19.153], [-5.221, 5.433, 19.107], [-2.148, 6.467, 19.15], [-1.152, 3.433, 19.088], [-2.138, 1.418, 21.247], [2.851, 6.45, 21.304], [-6.198, 3.433, 21.326], [-1.175, 8.449, 21.342], [-0.183, 5.434, 21.336], [0.821, 2.418, 21.287], [-4.199, 7.45, 21.234], [-3.181, 4.431, 21.251], [-3.982, 2.362, 23.3], [0.918, 7.468, 23.308], [-0.294, 0.489, 23.42], [-3.282, 9.348, 23.303], [-2.271, 6.46, 23.312], [-1.165, 3.381, 23.336], [1.84, 4.42, 23.34], [-5.16, 5.561, 23.265]]}, "structure_relaxed_in_r2scan": {"lattice_angstrom": [[4.013, 8.027, 0.0], [-8.027, 4.013, 0.0], [5.176, 0.949, 40.365]], "species": ["Zr", "Zr", "Zr", "Zr", "Zr", "Zr", "Zr", "Zr", "Ge", "Ge", "Ge", "Zr", "Zr", "Zr", "Zr", "Zr", "Ge", "Zr", "Zr", "Ge", "Ge", "Zr", "Ge", "Ge", "Ge", "Ge", "Ge", "Ge", "Ge", "Ge", "Ge", "Ge", "Ge", "Ge", "Ge", "Ge", "Ge", "Ge", "Ge", "Ge", "Ge", "Ge", "Ge", "Ge", "Ge", "Ge", "Ge", "Ge", "Ge", "Ge", "Ge", "Ge", "Ge", "Ge", "Ge", "Ge", "Ge", "Ge", "Ge", "Ge", "Ge", "Ge", "Ge", "Ge", "Ge", "Ge", "Ge", "Ge", "Ge", "Ge", "Ge", "Ge", "Ge", "Ge", "Ge", "Ge", "Ge", "Ge", "Ge", "Ge", "Ge", "Ge", "Ge", "Ge", "Ge", "Ge", "Ge", "Ge", "Ge", "Ge", "Ge", "Ge", "Zr", "Ge", "Ge", "Ge", "Ge", "Zr", "Zr", "Ge", "Zr", "Ge", "Ge", "Zr", "Zr", "Zr", "Zr", "Zr", "Ge", "Zr", "Zr", "Zr", "Zr", "Zr", "Zr", "Zr", "Zr", "Ag", "Ag", "Ag", "Ag", "Ag", "Ag", "Ag", "Ag", "Zr", "Zr", "Zr", "Zr", "Zr", "Zr", "Zr", "Zr", "Zr", "Zr", "Zr", "Zr", "Zr", "Zr", "Zr", "Zr", "Ag", "Ag", "Ag", "Ag", "Ag", "Ag", "Ag", "Ag"], "cartesian_positions_angstrom": [[0.725, 6.501, -15.499], [-6.142, 7.389, -15.07], [-5.446, 4.513, -14.917], [-4.214, 11.443, -15.014], [-2.495, 5.446, -14.888], [-0.41, 9.599, -14.903], [-1.465, 2.493, -14.872], [-3.344, 8.518, -14.628], [-0.086, 4.605, -13.732], [1.677, 8.195, -13.568], [-3.58, 3.544, -13.032], [-1.094, 7.332, -12.897], [-2.201, 10.752, -12.598], [0.378, 1.711, -12.684], [-4.444, 6.207, -12.482], [2.213, 5.633, -12.624], [-3.447, 8.594, -11.697], [-1.47, 4.328, -11.51], [0.926, 9.332, -11.285], [0.094, 6.567, -10.663], [-2.674, 6.504, -10.299], [-4.278, 4.118, -10.202], [-6.222, 6.163, -10.158], [-0.71, 1.961, -10.088], [-1.646, 9.77, -10.022], [2.339, 5.966, -9.858], [-1.789, 3.899, -8.784], [2.0, 8.095, -8.656], [-6.218, 3.963, -8.523], [2.014, 3.976, -8.484], [-2.058, 7.99, -8.433], [-3.954, 3.974, -7.239], [0.026, 7.999, -7.118], [0.004, 4.048, -7.086], [3.894, 8.038, -7.05], [-4.048, 7.994, -7.028], [-0.003, 10.033, -5.725], [-3.993, 5.95, -5.696], [-4.03, 10.022, -5.657], [-0.0, 2.035, -5.668], [0.004, 6.036, -5.659], [2.007, 6.02, -4.257], [-2.007, 2.007, -4.257], [-2.007, 6.02, -4.257], [-2.007, 10.033, -4.257], [-6.02, 6.02, -4.257], [2.007, 8.027, -2.838], [-2.007, 4.013, -2.838], [-2.007, 8.027, -2.838], [-6.02, 4.013, -2.838], [-6.02, 8.027, -2.838], [-4.013, 8.027, -1.419], [0.0, 0.0, -1.419], [0.0, 4.013, -1.419], [0.0, 8.027, -1.419], [-4.013, 4.013, -1.419], [-4.013, 10.033, 0.0], [0.0, 2.007, 0.0], [0.0, 6.02, 0.0], [0.0, 10.033, 0.0], [-4.013, 6.02, 0.0], [-2.007, 6.02, 1.419], [-2.007, 10.033, 1.419], [-6.02, 6.02, 1.419], [2.007, 6.02, 1.419], [-2.007, 2.007, 1.419], [-2.007, 8.027, 2.838], [-6.02, 4.013, 2.838], [-6.02, 8.027, 2.838], [2.007, 8.027, 2.838], [-2.007, 4.013, 2.838], [0.0, 4.013, 4.257], [0.0, 8.027, 4.257], [-4.013, 4.013, 4.257], [-4.013, 8.027, 4.257], [0.0, 0.0, 4.257], [-0.05, 6.04, 5.632], [-0.022, 10.086, 5.719], [-4.004, 6.009, 5.75], [-3.954, 10.019, 5.716], [-0.006, 1.974, 5.61], [1.972, 6.072, 6.962], [-1.964, 2.006, 7.05], [-6.108, 5.959, 7.117], [-1.954, 6.112, 7.231], [-1.97, 10.056, 7.308], [1.403, 4.091, 8.277], [-1.154, 3.918, 8.369], [1.678, 8.029, 8.422], [-1.114, 8.161, 8.717], [-6.398, 4.087, 8.819], [-4.206, 7.673, 9.342], [-2.299, 5.982, 10.084], [3.555, 7.868, 10.498], [-4.721, 4.813, 10.56], [2.011, 5.078, 10.568], [-1.727, 3.363, 10.695], [-2.747, 9.374, 10.808], [0.536, 7.716, 10.9], [0.806, 2.376, 11.138], [-4.719, 7.197, 12.434], [-0.508, 9.73, 12.552], [-1.829, 7.102, 12.553], [-6.328, 3.989, 12.737], [-0.018, 4.882, 12.574], [-1.561, 1.543, 12.681], [-3.191, 4.395, 12.838], [2.916, 6.412, 12.809], [0.869, 2.444, 13.756], [-2.872, 9.192, 14.417], [0.538, 7.558, 14.427], [1.96, 4.624, 15.078], [-4.143, 2.558, 15.104], [-0.221, 0.214, 15.143], [-2.201, 6.28, 15.152], [-5.096, 5.46, 15.204], [-1.201, 3.447, 15.216], [-2.252, 1.27, 17.008], [2.838, 6.422, 17.135], [-6.227, 3.282, 17.014], [-1.147, 8.431, 16.929], [-0.064, 5.56, 17.037], [0.863, 2.454, 17.034], [-4.102, 7.594, 17.03], [-3.178, 4.411, 17.274], [-0.151, 0.422, 19.099], [-3.141, 9.447, 19.121], [-4.193, 2.372, 19.123], [0.819, 7.436, 19.146], [1.839, 4.432, 19.147], [-5.219, 5.441, 19.085], [-2.134, 6.473, 19.13], [-1.118, 3.423, 19.085], [-2.141, 1.421, 21.235], [2.891, 6.444, 21.293], [-6.18, 3.43, 21.301], [-1.187, 8.467, 21.353], [-0.182, 5.422, 21.325], [0.838, 2.388, 21.297], [-4.176, 7.439, 21.246], [-3.188, 4.425, 21.23], [-3.926, 2.33, 23.352], [0.905, 7.422, 23.27], [-0.361, 0.505, 23.46], [-3.305, 9.306, 23.359], [-2.248, 6.438, 23.366], [-1.158, 3.398, 23.309], [1.82, 4.432, 23.356], [-5.134, 5.6, 23.297]]}}], "notes_on_the_results": {"notes": ["in its cell the two crystals have mixed, so the interface isn't abrupt: the barrier there is that of the mixed layer found, and not of the contact's own crystal and face, and the interface energy includes the heat of that reaction, as far as this thin cell and short search let it go", "the search could add or remove atoms at the chemical potentials given, as if from a reservoir, and the interface energy includes what that gained; had the two crystals been their only source, with pure elements left over, the same cells would give −0.79 J/m², or less if those elements reacted in turn"]}, "run_times": ["structure search with the learned potential PET-MAD (149 atoms): 590 s on 16 vCPUs (Intel Xeon).", "r²SCAN relaxation in our DFT code (149 atoms): 280 s on 16 vCPUs (AMD EPYC).", "r²SCAN single point in our DFT code (149 atoms): 1,201 s on 60 vCPUs (AMD EPYC)."]}